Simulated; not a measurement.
{"formula": "LiSn2SeS3", "space_group": "R-3m", "property": "electric field gradients and quadrupole couplings", "method": {"name": "r²SCAN", "program": "dft", "known_error": "In our tests on 74 crystals, 83 quadrupole couplings of various elements lay typically 10% from the measured ones, and within 25% four times in five, though small ones can be far off."}, "notes": ["The gradients are for atoms at rest. Vzz is the tensor's principal value of largest size. A coupling is the size of eQVzz/h, for the isotope's tabulated quadrupole moment Q (Stone, IAEA, INDC(NDS)-0833, 2021). A site's number counts its element's sites in the structure's order.", "Spin–orbit coupling is left out, which can move the gradients at and beside Sn. In our tests it moved some heavy elements' by next to nothing, and Bi's in Bi₂Se₃ by over half."], "structure": {"cell": {"a": 7.66, "c": 19.32}, "sites": [["Li", "6c", 0, 0, 0.3918], ["Sn", "3a", 0, 0, 0], ["Sn", "9d", 0.5, 0, 0.5], ["Se", "6c", 0, 0, 0.2505], ["S", "18h", 0.1595, 0.8405, 0.0928]], "relaxed_in": "r²SCAN", "starting_structure": "a calculated one from the Alexandria database"}, "values": {"sites": {"Li": {"Vzz_1e21_V_per_m2": 0.07, "asymmetry": 0.0, "Vzz_axis": "along c", "isotope": "7Li", "quadrupole_coupling_size_MHz": 0.07, "highest_NQR_line_MHz": 0.035}, "Sn1": {"Vzz_1e21_V_per_m2": -2.91, "asymmetry": 0.0}, "Sn2": {"Vzz_1e21_V_per_m2": 2.01, "asymmetry": 0.2}, "Se": {"Vzz_1e21_V_per_m2": -6.7, "asymmetry": 0.0}, "S": {"Vzz_1e21_V_per_m2": -5.76, "asymmetry": 0.74, "isotope": "33S", "quadrupole_coupling_size_MHz": 9.66, "highest_NQR_line_MHz": 5.25}}}, "ground_state": {"method": "r²SCAN", "program": "dft", "energy_above_hull_meV_per_atom": 48, "magnetic_order": "none"}, "notes_on_the_results": {"notes": ["At Sn1, Sn2, Se and S, a coarser mesh of k-points may change the gradient by up to a quarter, or by 0.04 × 10²¹ V/m² where it is small."]}, "run_times": {"this_property": ["r²SCAN single point with electric field gradients, 2 runs (14 atoms): 12 s (7×7×7 k-mesh) and 16 s (9×9×9 k-mesh) on 16 vCPUs (Intel Xeon)."]}}